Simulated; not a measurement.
{"formula": "SrCu2(BO3)2", "space_group": "I-42m", "property": "band gap and magnetic moments under pressure", "method": {"name": "r²SCAN, from cells of slightly less and more volume with the shape and atoms relaxed, at 0 K", "program": "dft", "known_error": "In our tests of r²SCAN on nine mostly stiff crystals without moments, the gap's dE/d ln V was on average 1.0 eV from the measured one and its dE/dP 7 meV per GPa, though a soft crystal's error per GPa can be many times that, and those tests say nothing of a magnet's slopes."}, "notes": ["The remaining notes are on the crystal's structure and ground state.", "A non-collinear magnetic order, of which none was calculated, may be lower.", "r²SCAN can choose the wrong magnetic order, or give one to a crystal that really has none."], "caution": "Some of these results are doubtful; see the notes after them.", "structure": {"cell": {"a": 8.999, "c": 6.682}, "sites": [["Sr", "4c", 0, 0.5, 0], ["Cu", "8i", 0.1148, 0.1148, 0.2233], ["B", "8i", 0.2042, 0.2042, 0.7581], ["O", "8i", 0.0982, 0.0982, 0.787], ["O", "16j", 0.1462, 0.328, 0.2447]], "relaxed_in": "r²SCAN", "starting_structure": "a measured one from the Crystallography Open Database"}, "values": {"gap_slope_with_pressure_meV_per_GPa": 7.7, "gap_slope_with_log_volume_eV": -0.47, "least_direct_gap_slope_with_log_volume_eV": -0.59, "log_moment_slope_with_log_volume": 0.03, "hydrostatic_bulk_modulus_GPa": 60.8}, "ground_state": {"method": "r²SCAN", "program": "dft", "energy_above_hull_meV_per_atom": 35, "band_gap_eV": 1.48, "magnetic_order": "antiferromagnetic"}, "notes_on_the_results": {"notes": ["With 2% less and more volume (steps of 0.02 in ln V), and the shape and atoms relaxed, in the same magnetic order, the pressure changes by +1.27 and −1.16 GPa, which is a bulk modulus of 60.8 GPa. Each 1% of volume changes a by 0.09% and c by 0.82%.", "The r²SCAN gap changes by +9 meV when squeezed and by −9 meV when stretched, so dE/d ln V is −0.47 eV and dE/dP is 7.7 meV per GPa.", "The least direct gap changes by +12 meV when squeezed and by −12 meV when stretched, so its dE/d ln V is −0.59 eV and its dE/dP is 9.7 meV per GPa.", "The integral of the spin density's size, which is 0.19 μB per atom, changes by −0.05% when squeezed and by +0.05% when stretched, so d ln m/d ln V is 0.03.", "A slope of under 1 eV in the volume is within the method's error, so even its sign is unsure.", "The remaining notes are on the crystal's structure and ground state.", "Without a U, the gap in r²SCAN of a compound with moments on an open d shell can be several times too narrow."]}, "run_times": {"this_property": ["r²SCAN relaxation in a fixed cell, 6 runs (22 atoms, 144 k-points, spin-polarised): from 51 s (2 steps) to 1.8 min (6 steps) on 16 vCPUs (AMD EPYC), summing to 8.4 min.", "r²SCAN single point with band energies, 3 runs (22 atoms, 144 k-points, bands at 52 k-points, spin-polarised): 39 to 46 s each on 16 vCPUs (AMD EPYC), summing to 2.1 min.", "Together these used 2.8 vCPU-hours."]}}